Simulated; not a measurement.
{"series": "Ti(C2H5)I3*, on the clean faces of conductors", "what_changes": "the face", "about": "These values are gathered from the members' own records, and the series may have further members that aren't given here. A pair of members is compared in the methods that have both. The methods disagree on it if two put it in opposite orders, each by more than any stated margin, and it's otherwise too close to tell if one is within that margin. Signs are counted likewise. A percentage is null where the mean size is within the margin. Agreement between methods doesn't show that they're right.", "quantities": [{"quantity": "the energy of Ti(solid) + 2 CH4(g) + 3 HI(g) → Ti(C2H5)I3* + 3 H2(g), in eV", "methods_and_checks": ["Plane-wave PAW DFT. rev-vdW-DF2 made the structures and vibrations, from starts that learned potentials proposed, and r²SCAN+rVV10, optB88-vdW and RPBE are single points on those structures. optB88-vdW is close kin to rev-vdW-DF2, so their agreement shows little, and RPBE has no dispersion, so it binds large fragments too weakly. A star marks what is adsorbed. Each fragment is alone in its cell on a clean face, where a film that grows is crowded and rough. Energies are electronic, with no zero-point energy unless they say so. Against 9 binding energies of H, O and small molecules on Ru, Rh and Ir, derived from measurements, the mean absolute error was 0.33 eV (29% of the mean size) in rev-vdW-DF2, 0.49 (43%) in r²SCAN+rVV10, 0.33 (29%) in optB88-vdW and 0.29 (25%) in RPBE. In rev-vdW-DF2, all of them were too strong. RPBE's error is mostly that of NH₃ and two alkanes, which it binds too weakly or not at all. In rev-vdW-DF2, 7 differences between them of over 0.2 eV (0.61 on average) were 25% off, and 100% had the right sign. So rev-vdW-DF2 missed our pass mark (0.2 eV and 25%, with differences under 50% off and 85% right in sign). Trends between faces are barely tested. No measured case had a halogen, a precursor or a large ligand, or was on Mo or a compound. In all 26 whole reactions that were checked against tabulated enthalpies (of metal halides, carbonyls and RuO₄), all four methods put the way from the gaseous precursor to the film too far uphill, by a mean 1.6 to 1.9 eV a molecule (47% to 57% of the mean size). Their spread doesn't show this error, and how it's shared among the steps is unknown."], "members": [{"member": "Al₃Ti(110)", "note": "It has a moment in r²SCAN+rVV10 that differs from rev-vdW-DF2's by over 2 μB, so that energy may include the slab's own magnetism.", "rev-vdW-DF2": -4.31, "r²SCAN+rVV10": -4.61, "optB88-vdW": -4.52, "RPBE": -2.45}, {"member": "γ-TiAl(110)", "rev-vdW-DF2": -4.37, "r²SCAN+rVV10": -4.61, "optB88-vdW": -4.6, "RPBE": -2.59}], "agreement": {"margin": 0.05, "all methods but RPBE": {"on_each_member's_sign": {"agree": 2, "disagree": 0}, "on_each_pair's_order": {"agree": 0, "disagree": 0, "too_close_to_tell": 1}}, "all methods": {"on_each_member's_sign": {"agree": 2, "disagree": 0}, "on_each_pair's_order": {"agree": 0, "disagree": 0, "too_close_to_tell": 1}}, "r²SCAN+rVV10 against rev-vdW-DF2": {"on_each_member's_sign": {"agree": 2, "disagree": 0}, "on_each_pair's_order": {"agree": 0, "disagree": 0, "too_close_to_tell": 1}, "mean_difference": -0.27, "mean_absolute_difference_as_percent_of_the_mean_size": 6.2, "mean_absolute_difference_in_changes_between_members_as_percent_of_their_mean_size": 100.0}, "optB88-vdW against rev-vdW-DF2": {"on_each_member's_sign": {"agree": 2, "disagree": 0}, "on_each_pair's_order": {"agree": 1, "disagree": 0}, "mean_difference": -0.22, "mean_absolute_difference_as_percent_of_the_mean_size": 5.1, "mean_absolute_difference_in_changes_between_members_as_percent_of_their_mean_size": 33.3}, "RPBE against rev-vdW-DF2": {"on_each_member's_sign": {"agree": 2, "disagree": 0}, "on_each_pair's_order": {"agree": 1, "disagree": 0}, "mean_difference": 1.82, "mean_absolute_difference_as_percent_of_the_mean_size": 41.9, "mean_absolute_difference_in_changes_between_members_as_percent_of_their_mean_size": 133.3}}}]}